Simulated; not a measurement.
{"formula": "SrAu2Si2", "space_group": "I4/mmm", "property": "Seebeck coefficient against doping and temperature", "of": {"carriers": "holes"}, "method": {"name": "Boltzmann equation at a constant relaxation time, on r²SCAN's bands with spin–orbit coupling", "program": "The DFT code and BoltzTraP2 26.3.1", "known_error": "In our tests on six undoped semimetals at 300 K, it had the wrong sign in four, and missed the measured coefficients by 9 to 177 μV/K. In later tests with the DFT code on ScAs and WSi₂, whose bands overlap by over 1 eV, it had the right signs, and missed their small coefficients by up to 7 μV/K. Our only test on a doped crystal whose bands overlap by over 0.1 eV in r²SCAN was Cu₃SbSe₄, which is really a semiconductor, and there it missed measured coefficients by up to 340 μV/K."}, "notes": ["Each mass is that of one parabolic band with as many holes and the same conductivity or Seebeck coefficient. Those are of the holes alone, and count the undoped crystal's own among them. The Seebeck mass is null where no such band was found.", "The values without an axis are for grains of all orientations side by side.", "While one sign of carrier conducts, the coefficient depends on how the relaxation time changes with energy, and not on its length. The second set of values has scattering in proportion to the density of states, which in doped crystals missed measurements by more, nearly always falling short, and sometimes had the wrong sign. Among undoped semimetals it had the measured sign in CoSi, NbP, NbAs, TaAs and ScAs, but on r²SCAN's bands not in Fe₂VAl.", "Doping only moves the Fermi level in the static crystal's bands, which is crude at 10²¹ per cm³. Phonon drag and polarons are left out, and whether the crystal can be so doped or so heated isn't calculated."], "caution": "Some of these results are doubtful; see the notes after them.", "values": {"seebeck_coefficient_microvolt_per_K": null}, "structure": {"cell": {"a": 4.429, "c": 10.126}, "sites": [["Sr", "2a", 0, 0, 0], ["Au", "4d", 0, 0.5, 0.25], ["Si", "4e", 0, 0, 0.3829]], "relaxed_in": "r²SCAN", "starting_structure": "a calculated one from the Materials Project"}, "ground_state": {"method": "r²SCAN", "program": "dft", "energy_above_hull_meV_per_atom": 7, "magnetic_order": "none"}, "notes_on_the_results": {"notes": ["The interpolation misses further points by about 16 meV, which is more than our check allows. So the figures are only a guide, and aren't counted as this crystal's values.", "The undoped crystal's own electrons and holes change the coefficient by 10 μV/K or more up to 10²¹ per cm³ at 300 K, up to 10²¹ at 600 K and up to 10²¹ at 900 K, and the second set's often at heavier doping and lower temperature too. Those values, of which some even have their sign reversed, hang on the overlap, and on giving electrons and holes the same relaxation time. r²SCAN can close a real gap.", "The bands have an overlap of 3.15 eV, against an overlap of 2.99 eV without spin–orbit coupling. A narrow gap or an overlap can change much with the method, and these results with it.", "Within 0.3 eV of their top, the valence bands have maxima at a point near k = (0.16, 0.16, 0.83) (8 valleys). Here k is in the reciprocal axes of the conventional cell. Valleys with a barrier of under 15 meV between them count as one.", "BoltzTraP2 interpolated the bands from 802 k-points that symmetry leaves distinct, and misses further points in and around the overlap by about 16 meV.", "If the real crystal has a gap, even HSE06 may leave it too narrow or closed, since the structure was relaxed without one, which can move the bonds that set it.", "The undoped values hang on the overlap, and the coefficient above all on the assumption that electrons and holes have the same relaxation time.", "No doping that was calculated gives the coefficient the carriers' own sign, so they have no power factor.", "The remaining notes are on the crystal's structure and ground state.", "Learned potentials relaxed some other structures of this formula and put them higher, and DFT didn't calculate them, so one may still be lower."]}, "run_times": {"this_property": ["r²SCAN+SOC single point with band energies, 4 runs (5 atoms, 512 k-points): from 11 s (bands at 48 k-points) to 30 s (bands at 264 k-points) on 16 vCPUs (AMD EPYC), summing to 75 s.", "BoltzTraP2, band interpolation and Boltzmann transport (5 atoms, 7 bands, 802 irreducible k-points): 33 s on 4 vCPUs (AMD EPYC).", "BoltzTraP2, band interpolation and search for valleys (5 atoms, 7 bands, 802 irreducible k-points): 26 s on 4 vCPUs (AMD EPYC).", "Together these used 24 vCPU-minutes."]}}